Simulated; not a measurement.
{"material": "amorphous Si₆₁Al₃₉ oxide", "nominal_atomic_percent": {"Al": 13.9, "O": 64.35, "Si": 21.75}, "how_its_cells_were_made": "The learned potential PET-MAD-S 1.6 cooled 6 melts of about 101 atoms (starting temperature 3800 to 4500 K) at 83 to 99 K/ps, with its pressure corrected to DFT's, to 45% of their starting temperature, and then to 300 K in a few ps. VASP, in r²SCAN+rVV10 without spin, then relaxed each glass's atoms and volume at 0 K. Springs kept the hot anions from pairing. So fast a quench leaves more disorder than a real glass has, and the composition may really crystallise or unmix.", "cell": "Number 5 of 6. One cell's values scatter about the glass's.", "atoms_in_the_cell": {"Al": 14, "O": 65, "Si": 22}, "structure": {"method": "A learned potential's quench, last relaxed in r²SCAN+rVV10 by our DFT code.", "cubic_cell_side_angstrom": 11.285, "positions_angstrom": {"Al": [[8.17, 0.77, 2.77], [2.41, 8.49, 2.01], [11.2, 11.1, 3.11], [3.84, 2.84, 4.22], [7.39, 3.76, 4.61], [11.08, 5.88, 1.74], [5.34, 4.5, 2.69], [11.14, 0.64, 9.76], [5.7, 10.24, 0.35], [1.37, 1.23, 0.46], [1.5, 9.45, 10.13], [0.99, 3.65, 4.22], [2.71, 7.92, 7.39], [2.49, 0.43, 3.23]], "O": [[4.57, 7.14, 11.07], [6.77, 1.64, 2.22], [2.67, 2.29, 0.34], [9.17, 3.21, 8.61], [1.03, 0.64, 2.04], [8.05, 1.35, 10.03], [4.76, 9.62, 10.36], [2.79, 10.04, 2.63], [10.94, 4.59, 9.85], [4.2, 1.25, 3.25], [7.97, 5.1, 3.55], [9.22, 10.09, 7.97], [2.74, 8.51, 9.15], [10.09, 6.79, 3.2], [2.19, 9.29, 6.45], [8.18, 2.22, 4.31], [1.1, 5.19, 3.04], [1.21, 10.97, 4.42], [7.49, 10.4, 2.92], [4.81, 3.11, 1.52], [11.21, 4.21, 1.18], [6.83, 3.72, 9.96], [4.28, 4.06, 10.45], [3.89, 2.57, 5.9], [5.76, 3.49, 4.03], [6.85, 6.68, 6.91], [9.08, 0.73, 1.23], [5.69, 5.91, 1.83], [10.51, 9.55, 2.85], [2.48, 8.72, 0.2], [8.93, 8.23, 9.97], [4.74, 5.06, 6.41], [0.72, 7.61, 1.93], [11.2, 0.55, 8.09], [2.13, 2.35, 3.76], [11.28, 2.07, 10.83], [8.66, 8.57, 1.27], [4.87, 0.36, 0.91], [7.64, 7.76, 3.5], [9.83, 0.67, 3.68], [1.28, 11.17, 10.55], [5.05, 3.12, 8.16], [7.8, 4.32, 6.19], [0.02, 4.39, 7.33], [0.75, 8.29, 4.5], [2.66, 4.12, 7.77], [7.31, 10.46, 11.17], [10.74, 2.96, 4.67], [7.26, 6.79, 11.26], [1.72, 4.61, 5.44], [3.69, 4.58, 3.45], [8.98, 6.6, 5.51], [6.06, 8.63, 1.46], [1.66, 6.54, 7.32], [9.5, 0.99, 6.23], [3.14, 7.03, 2.6], [10.91, 10.02, 6.11], [2.81, 4.88, 1.09], [5.45, 5.67, 8.83], [0.05, 9.04, 9.34], [9.93, 6.44, 0.5], [9.03, 3.43, 11.22], [9.81, 10.81, 10.36], [9.15, 5.74, 8.02], [4.39, 7.55, 7.26]], "Si": [[5.88, 7.05, 0.76], [10.2, 11.08, 7.08], [8.76, 7.44, 0.1], [8.22, 2.95, 9.91], [11.11, 8.13, 3.19], [9.78, 9.42, 9.34], [3.55, 3.58, 0.47], [5.23, 1.48, 1.98], [5.33, 6.28, 7.32], [7.53, 8.93, 2.37], [5.42, 4.14, 9.34], [10.15, 4.52, 8.42], [3.78, 8.4, 10.44], [8.47, 0.24, 11.13], [8.58, 6.52, 3.95], [9.66, 1.82, 4.85], [1.04, 9.64, 5.42], [4.04, 3.68, 7.01], [10.62, 3.64, 11.12], [2.65, 5.51, 2.6], [8.18, 5.8, 6.69], [1.51, 4.98, 6.97]]}}, "density": {"method": "The volume that VASP's r²SCAN+rVV10 gave after the learned potential's quench.", "known_error": "It was 4% from the measured density (root mean square) in 45 oxide glasses and dense films.", "g_per_cm3": 2.35}, "thermal_conductivity": {"method": "Calculated by the harmonic theory of Allen and Feldman, in r²SCAN+rVV10 without spin, by our plane-wave PAW DFT code. That relaxed the cell's atoms again at its volume, to 0.003 eV/Å, and found its force constants by perturbation theory, at 500 eV and Γ. They were interpolated to 4×4×4 wavevectors, with the long-ranged forces of the Born charges. A mode's diffusivity sums its couplings to the others by the heat flux, and we gave that sum's delta function a Gaussian's standard deviation of 1.5 meV, which is four spacings of the lower half of the modes. The modes have Bose–Einstein statistics, and the structure is frozen at every temperature. Anharmonicity, the long free paths of sound waves, any electrons' heat and a film's interfaces are left out.", "known_error": "It usually reads low, and it failed its check on films. For about 55 bulk oxide glasses at room temperature, it gave a median 0.8 of the measured value, and 0.65 to 1.1 for eight in ten. About a quarter of those were measured as diffusivities, which we multiplied by our own heat capacities. For 19 oxide and nitride films the median was 0.8 too, but that range was 0.5 to 1.6, and it predicted the changes between one laboratory's films no better than assuming none. In–Zn and In–Ga–Zn oxides read 0.45 to 0.75, and no oxide of Hf or Zr could be checked. Other temperatures are nearly unchecked, and the cold values can be much lower still, as Si₃N₄'s was at 100 K.", "at_300_k_w_per_m_k": 0.892, "along_x_y_and_z_at_300_k_w_per_m_k": [0.979, 0.874, 0.824], "by_temperature_w_per_m_k": {"100 K": 0.42, "150 K": 0.6, "200 K": 0.728, "250 K": 0.822, "300 K": 0.892, "400 K": 0.988, "500 K": 1.05, "600 K": 1.08}}, "dielectric_response": {"method": "Perturbation theory in r²SCAN+rVV10 by our DFT code, on a shifted 2×2×2 mesh, with the ions' part from the harmonic modes at Γ. One soft mode can dominate that part in a cell.", "known_error": "These weren't themselves checked against measurements. In 356 oxide cells both constants were a median 2% above those of a method in VASP, whose static constant erred by about 25% against measured oxides. That one was 1.6 to 1.8 times too high for five of nine films with much La or Zr, and only 0.4 to 0.6 of the four highest measured constants, those of Nb₂O₅, SrTa₂O₆, LaLuO₃ and a bismuth borate.", "electronic_dielectric_constant": 2.26, "static_dielectric_constant": 4.67, "mean_born_charges_e": {"Al": 2.69, "O": -1.63, "Si": 3.09}}, "run_times": ["r²SCAN+rVV10 relaxation, perturbation theory with a field and Allen–Feldman sums in our DFT code (101 atoms): 398 s on 16 vCPUs (AMD EPYC)."]}